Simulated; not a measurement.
{"formula": "NaCu4(AsO4)3", "space_group": "C2/c", "property": "refractive index and optical absorption", "method": {"name": "r²SCAN by independent particles, moved to HSE06's gap, without excitons, local fields, phonons or spin–orbit coupling", "program": "dft", "known_error": "We have no test on magnets, and in our tests on 54 other crystals with direct gaps over 1.2 eV, it missed the refractive index measured below the gap by 3% on average."}, "notes": ["The onsets share the error of HSE06's gap. In our tests on nine magnetic oxides of copper, HSE06's gap was always wider than the measured one, by 1.4 eV on average.", "The remaining notes are on the crystal's structure and ground state.", "r²SCAN can choose the wrong magnetic order, or give one to a crystal that really has none."], "caution": "Some of these results are doubtful; see the notes after them.", "values": {"refractive_index_at_long_wavelengths": 1.86, "electronic_permittivity": 3.47, "refractive_index_at_589_nm": 1.91, "refractive_index_at_589_nm_by_polarisation": {"at 6° from c": 1.77, "nearly perpendicular to the bc plane": 1.95, "along b": 2.0}, "birefringence_at_long_wavelengths": 0.193, "birefringence_at_589_nm": 0.227, "abbe_number": 24, "onset_of_direct_absorption_at_1_per_μm_eV": 3.93, "onset_above_band_gap_eV": 0.08, "onset_of_direct_absorption_at_10_per_μm_eV": 4.21, "direct_absorption_at_589_nm_per_μm": 0, "efficiency_of_an_ideal_solar_cell_0.5_μm_thick_by_direct_absorption_percent": 0.1}, "measured": ["Measured on NaCu4(AsO4)3 (phase not stated): refractive index 1.92 (at 589 nm, middle principal value).", "Measured on NaCu4(AsO4)3 (phase not stated): refractive index 1.96 (at 589 nm, greatest principal value).", "Measured on NaCu4(AsO4)3 (phase not stated): refractive index 1.76 (at 589 nm, least principal value)."], "structure": {"cell": {"a": 12.055, "b": 12.374, "c": 7.382, "beta": 118.58}, "sites": [["Na", "4e", 0, 0.0065, 0.25], ["Cu", "4e", 0, 0.4944, 0.25], ["Cu", "4e", 0, 0.7342, 0.25], ["Cu", "8f", 0.2201, 0.1563, 0.6405], ["As", "4e", 0, 0.2745, 0.25], ["As", "8f", 0.2264, 0.1183, 0.1189], ["O", "8f", 0.0434, 0.199, 0.4618], ["O", "8f", 0.1035, 0.3761, 0.2594], ["O", "8f", 0.1181, 0.3892, 0.8284], ["O", "8f", 0.1422, 0.1664, 0.8754], ["O", "8f", 0.1661, 0.0046, 0.6173], ["O", "8f", 0.2231, 0.1938, 0.3063]], "relaxed_in": "r²SCAN", "starting_structure": "a measured one from the Crystallography Open Database"}, "ground_state": {"method": "r²SCAN", "program": "dft", "energy_above_hull_meV_per_atom": 0, "magnetic_order": "antiferromagnetic"}, "notes_on_the_results": {"notes": ["Every transition is moved up by 2.65 eV, which makes the least direct gap 3.85 eV, as in HSE06. That is also its band gap.", "The transition across r²SCAN's least direct gap is forbidden or nearly so: its Kane energy 2|p|²/m is under 0.01 eV. No transition at that point up to 3.0 eV higher has a mean Kane energy of 1 eV.", "Some polarisation reaches 1 per μm at 3.92 eV, and at 4.02 eV all of them do, a spread of 0.11 eV. The first polarisation lies along b and the last at 13° from c, 90° apart.", "Up to 11 eV, the mean ε₂, smoothed by 0.1 eV, has peaks of 3.2 at 4.6 eV and 2.4 at 8.2 eV.", "The shift exceeds the gap that it corrects, so the strength of the absorption near the edge is uncertain. Where that absorption is strong, the index is uncertain too, even at long wavelengths. In a magnet one shift for all transitions is crude, and those within an ion's own shell, which colour many such crystals, are missing. Local fields, which are strong in a molecule or a molecular ion, would lower the index most along its bonds, and can halve the birefringence.", "The remaining notes are on the crystal's structure and ground state.", "Without a U, the gap in r²SCAN of a compound with moments on an open d shell can be several times too narrow."]}, "run_times": {"this_property": ["HSE06 single point with band energies (80 atoms, 4 k-points, bands at 1 k-point, spin-polarised): 65 s on 32 vCPUs (Intel Xeon).", "r²SCAN single point with independent-particle optics (80 atoms, 40 k-points, 621 bands, k·p interpolation between the k-points, spin-polarised): 7.9 min on 16 vCPUs (AMD EPYC).", "r²SCAN single point with independent-particle optics (80 atoms, 40 k-points, 1 k-point for the optics, 99 empty bands, spin-polarised): 3.5 min on 16 vCPUs (AMD EPYC).", "Together these used 3.6 vCPU-hours."]}}